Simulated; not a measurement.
{"formula": "KAlH2", "space_group": "Cmcm", "property": "band gap under pressure", "method": {"name": "r²SCAN, from cells of slightly less and more volume with the shape and atoms relaxed, at 0 K", "program": "dft", "known_error": "In our tests of r²SCAN on nine mostly stiff crystals without moments, the gap's dE/d ln V was on average 1.0 eV from the measured one and its dE/dP 7 meV per GPa, though a soft crystal's error per GPa can be many times that."}, "notes": ["The remaining notes are on the crystal's structure and ground state.", "The gap in r²SCAN is typically 20 to 30% too narrow, by our tests."], "caution": "Some of these results are doubtful; see the notes after them.", "structure": {"cell": {"a": 5.435, "b": 12.145, "c": 4.678}, "sites": [["K", "4c", 0, 0.1527, 0.25], ["Al", "4c", 0, 0.4472, 0.25], ["H", "8g", 0.2327, 0.3575, 0.25]], "relaxed_in": "r²SCAN", "starting_structure": "a calculated one from the Open Quantum Materials Database"}, "values": {"gap_slope_with_pressure_meV_per_GPa": -45.1, "gap_slope_with_log_volume_eV": 0.85, "least_direct_gap_slope_with_log_volume_eV": 0.85, "hydrostatic_bulk_modulus_GPa": 18.9}, "ground_state": {"method": "r²SCAN", "program": "dft", "energy_above_hull_meV_per_atom": 10, "band_gap_eV": 1.4, "magnetic_order": "none"}, "notes_on_the_results": {"notes": ["With 2% less and more volume (steps of 0.02 in ln V), and the shape and atoms relaxed, the pressure changes by +0.39 and −0.36 GPa, which is a bulk modulus of 18.9 GPa. Each 1% of volume changes a by 0.41%, b by 0.43% and c by 0.16%.", "The r²SCAN gap changes by −18 meV when squeezed and by +16 meV when stretched, so dE/d ln V is 0.85 eV and dE/dP is −45.1 meV per GPa.", "The gap stays direct, so the least direct gap has nearly the same slope.", "A slope of under 1 eV in the volume is within the method's error, so even its sign is unsure."]}, "run_times": {"this_property": ["r²SCAN relaxation in a fixed cell, 6 runs (8 atoms, 240 k-points): from 3 s (2 steps) to 9 s (4 steps) on 16 vCPUs, summing to 34 s.", "r²SCAN single point with band energies, 3 runs (8 atoms, 75 k-points, bands at 47 k-points): 6 to 7 s each on 4 vCPUs (Intel Xeon), summing to 19 s.", "Together these used 10 vCPU-minutes."]}}